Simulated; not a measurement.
{"fragment": "OH", "formula": "HO", "face": "tetragonal WSi₂(112)", "about": "Part of a network of reactions for the thermal atomic layer deposition of WSi2 on itself. The slab was cut from the crystal at rev-vdW-DF2's lattice (a = 3.226, c = 7.858 Å), and is 8.4 Å thick, with its lowest 57% of atoms held and Si outermost. In rev-vdW-DF2 it had the lowest surface energy of 19 endings of 9 low-index faces that aren't polar, each in its smallest cell, at chemical potentials midway between those of the film's equilibria with its two neighbouring solids. In rev-vdW-DF2's tests of this slab with Cl, CO and an adatom, a finer k-mesh than the energies' moved an energy of adsorption by up to 0.005 eV (0.3%), a wider cell (where the site was the same) by 0.04 eV (2.4%), and more held layers by 0.09 eV (5.5%), where the percentages are of those energies' mean size. Its outer atoms shift off their symmetric places, in patterns that lie within 0.02 eV a cell of one another. The film is taken to be this form of the crystal, though it may grow in another, or be amorphous.", "method": "Plane-wave PAW DFT. rev-vdW-DF2 made the structures and vibrations, from starts that learned potentials proposed, and r²SCAN+rVV10, optB88-vdW and RPBE are single points on those structures. optB88-vdW is close kin to rev-vdW-DF2, so their agreement shows little, and RPBE has no dispersion, so it binds large fragments too weakly. A star marks what is adsorbed. Each fragment is alone in its cell on a clean face, where a film that grows is crowded and rough. Energies are electronic, with no zero-point energy unless they say so. The slab is W24Si60, with its lowest 48 atoms held, in a cell of 1.24 nm² by 25 Å, with a dipole correction. Its k-mesh is 2×2 shifted for structures and 3×3 for energies, which are extrapolated from a Gaussian smearing of 0.2 eV. Each energy had a search for lower electronic states. rev-vdW-DF2's also tested for a magnet, and the other methods have spin only where it found one. Free molecules and solids were relaxed in rev-vdW-DF2 too, in cells and meshes of their own, and each method has one cutoff for them and the slab. Atoms count as bonded within 1.22 times the sum of their covalent radii plus 0.1 Å, and hollows of different stacking aren't told apart. Wavenumbers are with the slab held still, so by the reduced mass the stretch of a bond to one of its atoms is too low, by up to about half where that atom is much the lighter.", "search": "The learned potential PET-MAD relaxed 32 starts, which were made by docking it at random sites. It then tried 16 changes to the lowest. Another learned potential relaxed 48 more starts. DFT relaxed 2 of the proposed structures.", "known_errors": ["Against 9 binding energies of H, O and small molecules on Ru, Rh and Ir, derived from measurements, the mean absolute error was 0.33 eV (29% of the mean size) in rev-vdW-DF2, 0.49 (43%) in r²SCAN+rVV10, 0.33 (29%) in optB88-vdW and 0.29 (25%) in RPBE. In rev-vdW-DF2, all of them were too strong. RPBE's error is mostly that of NH₃ and two alkanes, which it binds too weakly or not at all. In rev-vdW-DF2, 7 differences between them of over 0.2 eV (0.61 on average) were 25% off, and 100% had the right sign. So rev-vdW-DF2 missed our pass mark (0.2 eV and 25%, with differences under 50% off and 85% right in sign). Trends between faces are barely tested. No measured case had a halogen, a precursor or a large ligand, or was on Mo or a compound.", "A random 75 early fragments were searched again, about three times as hard and from another seed. In rev-vdW-DF2 that found a state over 0.1 eV lower (3% of a mean formation energy) in 6 of them, by at most 0.8 eV. The larger ones among them had had about 50 to 65 starts on PET-MAD, where later ones have 112."], "formation_energy_eV": {"reaction": "H2O(g) → OH* + 0.5 H2(g)", "rev-vdW-DF2": -1.39, "r²SCAN+rVV10": -1.54, "optB88-vdW": -1.45, "RPBE": -1.14, "range": "0.40 eV, 29% of their mean size (0.15 eV without RPBE)", "signs": "agree"}, "in_rev-vdW-DF2": {"bonded": "O to 1 Si", "bonds_to_the_slab_Å": {"O1–Si(s)": [1.67]}, "own_bonds_Å": {"O1–H2": 0.97}, "bader_charge_e": -0.81, "bader_charges_e": {"O1": -1.37, "H2": 0.56}, "work_function_eV": {"clean": 4.63, "with_it": 4.58}, "largest_move_of_a_slab_atom_Å": 0.12, "structure_Å": "O1 0.00 0.00 1.78; H2 -0.60 -0.64 2.20; Si(s) 0.05 -0.05 0.11"}, "run_times": ["a search for a fragment's poses with the learned potential PET-MAD (86 atoms): 155 s on 16 vCPUs (AMD EPYC).", "relaxations with a learned potential, and not DFT (86 atoms): 6 s on one shared H100.", "rev-vdW-DF2 relaxation of a slab, 3 runs (84 to 86 atoms): 26 to 105 s each on 16 vCPUs (AMD EPYC).", "rev-vdW-DF2 single point on a slab, with a search for lower electronic states, 3 runs (84 to 86 atoms): 16 to 264 s each on 16 vCPUs (AMD EPYC).", "r²SCAN+rVV10 single point on a slab, with a search for lower electronic states, 2 runs (84 to 86 atoms): 82 to 120 s each on 16 vCPUs (AMD EPYC).", "optB88-vdW single point on a slab, with a search for lower electronic states, 2 runs (84 to 86 atoms): 29 to 49 s each on 16 vCPUs (AMD EPYC).", "RPBE single point on a slab, with a search for lower electronic states, 2 runs (84 to 86 atoms): 19 to 44 s each on 16 vCPUs (AMD EPYC).", "rev-vdW-DF2 force constants of an adsorbate by finite differences in the DFT code (86 atoms): 167 s on 16 vCPUs (AMD EPYC)."]}